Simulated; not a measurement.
{"formula": "Al2SiO4F2", "space_group": "Pnma", "property": "quasiparticle band gap", "method": {"name": "G₀W₀ from r²SCAN, without phonons or spin–orbit coupling", "program": "dft", "known_error": "In our tests on 11 crystals to which it gave over 7 eV, G₀W₀ from r²SCAN missed the measured band gap by 0.45 eV on average and by up to 0.9, and was too wide in all five oxides and too narrow in three of four fluorides."}, "notes": ["Excitons absorb light below this gap: by some tens of meV in a covalent semiconductor, by up to several tenths of an eV in an oxide, and by 1 to 4 eV where molecular ions or separate groups, such as NO₂⁻ or VO₄³⁻, hold them.", "The DFT code gives the quasiparticle levels, and our own scripts extrapolate them in plane waves and k-points and interpolate them onto a denser mesh of k-points."], "caution": "Some of these results are doubtful; see the notes after them.", "structure": {"cell": {"a": 8.796, "b": 8.392, "c": 4.652}, "sites": [["Al", "8d", 0.1306, 0.0829, 0.0966], ["Si", "4c", 0.4402, 0.25, 0.8976], ["O", "4c", 0.0317, 0.25, 0.296], ["O", "4c", 0.2559, 0.25, 0.9578], ["O", "8d", 0.0108, 0.5922, 0.2107], ["F", "8d", 0.2476, 0.5569, 0.9023]], "relaxed_in": "r²SCAN", "starting_structure": "a measured one from the Crystallography Open Database"}, "values": {"band_gap_eV": 10.05, "gap_type": "direct", "valence_top_at": "Γ", "conduction_bottom_at": "Γ", "least_direct_gap_eV": 10.05, "numerical_error_eV": 0.09, "quasiparticle_weight_at_valence_top": 0.83, "quasiparticle_weight_at_conduction_bottom": 0.87, "gap_between_the_same_states_in_r²SCAN_eV": 6.93, "gap_between_the_same_states_with_bare_exchange_eV": 17.4}, "ground_state": {"method": "r²SCAN", "program": "dft", "energy_above_hull_meV_per_atom": 0, "band_gap_eV": 6.93, "magnetic_order": "none"}, "notes_on_the_results": {"notes": ["Those differ slightly, which adds to the error of any difference between the runs, and can by itself fail a check.", "On 16 k-points, with the screening and the empty bands cut off at 100 eV, G₀W₀'s gap is an unconverged 9.48 eV. Extrapolating the mesh, from 8 and 16 points, changes that by −0.01 eV. Extrapolating the basis, by runs with harder PAW files and cutoffs of up to 260 eV on a coarser mesh, and by a remainder that is fitted to higher cutoffs in small cells, changes it by +0.58 eV. The numerical error is about ±0.09 eV, mostly from the basis.", "Leaving out phonons usually makes so wide a gap wider than the real one, but G₀W₀ itself can fall short here, and the two errors then partly cancel: against measured gaps with the phonons' narrowing removed, G₀W₀ from r²SCAN was 0.3 eV too narrow in MgO and 0.9 in LiF."]}, "run_times": {"this_property": ["G₀W₀@r²SCAN quasiparticle energies with their ground state, 2 runs (36 atoms, 876 bands, 100 eV screening cutoff): 27 s (2 k-points) and 59 s (8 k-points) on 4 vCPUs (Intel Xeon).", "G₀W₀@r²SCAN quasiparticle energies with their ground state (36 atoms, 16 k-points, 876 bands, 100 eV screening cutoff): 49 s on 16 vCPUs (Intel Xeon).", "G₀W₀@r²SCAN quasiparticle energies with their ground state (36 atoms, 2 k-points, 967 bands, 105 eV screening cutoff): 10 min on 4 vCPUs (Intel Xeon).", "G₀W₀@r²SCAN quasiparticle energies with their ground state, 2 runs (36 atoms, 2 k-points): 3.5 min (1,781 bands, 165 eV screening cutoff) and 23 min (3,397 bands, 260 eV screening cutoff) on 16 vCPUs (Intel Xeon).", "r²SCAN single point with band energies (36 atoms, 45 k-points, bands at 2 k-points): 19 s on 4 vCPUs (Intel Xeon).", "Together these used 8.1 vCPU-hours."]}}